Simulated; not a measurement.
{"formula": "MgGaIO6", "space_group": "P-31c", "property": "spin–orbit splittings at the band edges", "method": {"name": "r²SCAN with spin–orbit coupling", "program": "dft", "known_error": "In our tests on 11 semiconductors with no atom heavier than tellurium, r²SCAN's split-off energies were typically 5% under the measured ones (in Carrier and Wei, arXiv:cond-mat/0403409), while its gaps are usually too narrow, and its spin splittings have had only one test against measurement (Sakano et al., arXiv:1205.3005)."}, "notes": ["The bands, and so the gap, were made self-consistent with spin–orbit coupling, with no atom moved.", "The crystal has an inversion, which with time reversal keeps every level twofold, so no band's spins are split.", "Coordinates of k are in the reciprocal axes of the conventional cell.", "The remaining notes are on the crystal's structure and ground state.", "The gap in r²SCAN is typically 20 to 30% too narrow, by our tests."], "structure": {"cell": {"a": 5.01, "c": 9.053}, "sites": [["Mg", "2b", 0, 0, 0], ["Ga", "2c", "1/3", "2/3", 0.25], ["I", "2d", "2/3", "1/3", 0.25], ["O", "12i", 0.0144, 0.362, 0.6344]], "relaxed_in": "r²SCAN", "starting_structure": "a calculated one from the Alexandria database"}, "values": {"r²SCAN_gap_without_the_coupling_eV": 3.12, "r²SCAN_gap_with_the_coupling_eV": 3.13, "valence_top_at": "near k = (0.67, −0.33, 0.42)", "conduction_bottom_at": "Γ", "valence_spin_splitting_meV": 0, "valence_spin_splitting_coefficient_α_eV_Å": 0, "conduction_spin_splitting_meV": 0, "conduction_spin_splitting_coefficient_α_eV_Å": 0}, "ground_state": {"method": "r²SCAN", "program": "dft", "energy_above_hull_meV_per_atom": 0, "magnetic_order": "none"}, "notes_on_the_results": {"notes": ["Without the coupling, neither edge is a threefold level that lies clear of the other bands, so no split-off energy is given."]}, "run_times": {"this_property": ["r²SCAN+SOC single point with band energies (18 atoms, 75 k-points, with a search for the band edges over many further k-points): 13 s on 16 vCPUs (Intel Xeon)."]}}